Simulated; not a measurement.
{"formula": "Ba2Cu2S3", "space_group": "C2/m", "property": "orbital make-up of the electronic states", "method": {"name": "r²SCAN+rVV10, with Löwdin's projections of the states", "program": "our DFT code", "known_error": "In our tests on 61 crystals, our DFT code and VASP agreed within 0.05 eV on a centre and 1 point on a share nine times in ten, but another choice of orbitals often changes a share by 10 to 60% of itself, and typically moves a centre by 0.1 eV, or by 0.3 for an early metal's d and 0.7 for a metal's p."}, "notes": ["Our DFT code projects the states on free atoms' orbitals, made orthogonal by Löwdin's method, and our own script averages over energy, so counts and shares are approximate.", "A shell's centre is the mean energy of the middle 80% of its filled states, over all its element's atoms, and its marks are the means around their 10% and 90% points. Its count includes its share of the bonds, so a formally empty shell has one too.", "Energies are from the valence-band top, and states are counted down to −12 eV, or −17 for Ba 5p and S 3p. A shell may have gaps between its marks, so its centre is a mean and needn't be a level. Weight in a distant band can pull a mark far out, and the centre too.", "The shares of the highest filled and the lowest empty state are means over any states that are degenerate with them. Those within 0.3 eV can differ, since a flatter band nearby can outweigh that state.", "The rest of the states lies in shells that aren't named, such as most elements' outer s, or in no orbital, as between the atoms. Most metals' empty p shells aren't projected on, so their neighbours' counts and shares take in part of that weight.", "The empty d shell of Ba is projected on for the shares, and not for the counts.", "The d shell of Ba is wide enough to take in part of the neighbours' states, so its weight in the filled states can be too high.", "These states are calculated without spin–orbit coupling, which would split Ba 5p.", "The remaining notes are on the crystal's structure and ground state.", "r²SCAN+rVV10 puts Cu's and Ag's filled d levels too high, so such a compound's gap is typically 0.6 to 1.1 eV too narrow, and can close."], "structure": {"cell": {"a": 13.72, "b": 4.12, "c": 6.376, "beta": 99.47}, "sites": [["Ba", "4i", 0.3552, 0, 0.7706], ["Cu", "4i", 0.1124, 0, 0.7707], ["S", "2a", 0, 0, 0], ["S", "4i", 0.3255, 0, 0.2758]], "relaxed_in": "r²SCAN+rVV10", "starting_structure": "a calculated one from the Alexandria database"}, "values": {"filled_shells": {"Ba 5p": {"electrons_per_atom": 6.0, "centre_eV": -13.07, "lower_mark_eV": -14.1, "upper_mark_eV": -11.9}, "Cu 3d": {"electrons_per_atom": 9.8, "centre_eV": -2.17, "lower_mark_eV": -3.8, "upper_mark_eV": -1.1}, "S 3p": {"electrons_per_atom": 5.3, "centre_eV": -3.18, "lower_mark_eV": -5.0, "upper_mark_eV": -1.1}}, "shares_within_0.3_eV_of_the_valence_band_top_percent": {"Cu 3d": 44, "S 3p": 44, "Ba 5d": 7, "the rest": 4}, "shares_within_0.3_eV_of_the_conduction_band_bottom_percent": {"Ba 5d": 72, "S 3p": 5, "Cu 3d": 2, "the rest": 21}, "shares_of_the_highest_filled_state_percent": {"Cu 3d": 47, "S 3p": 47, "Ba 5d": 1, "the rest": 5}, "shares_of_the_lowest_empty_state_percent": {"Ba 5d": 77, "S 3p": 2, "Cu 3d": 1, "the rest": 20}}, "ground_state": {"method": "r²SCAN+rVV10", "program": "our DFT code", "energy_above_hull_meV_per_atom": 83, "magnetic_order": "none"}, "notes_on_the_results": {"notes": ["The highest energy at which Ba 5p holds most of the states is −12.04 eV, with no empty range between that and the next filled states."]}, "run_times": {"this_property": ["Our DFT code, r²SCAN+rVV10 single point with density of states, 2 runs (7 atoms, 320 k-points, 1,764-point k-mesh for the density of states): 30 to 31 s each on 16 vCPUs (AMD EPYC).", "Of these, the runs added for the analysis of the shells (methods run: r²SCAN+rVV10) used 8.0 vCPU-minutes.", "Of these, the runs added for the analysis of the band edges (methods run: r²SCAN+rVV10) used 8.3 vCPU-minutes.", "A calculation may also rest on runs that weren't added for it."]}}